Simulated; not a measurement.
{"defect": "a dangling bond on In, backed by two P and one O", "passivant": "Si in place of the In", "place": "0.4 Å into the InP from interface 1, the upper cation-terminated (001) face of InP under Al₂O₃", "stack": "Al₂O₃ on In-terminated InP(001)", "series": ["one dangling bond's passivants (at H114, a dangling bond on In, backed by two P and one O) in a stack of Al₂O₃ on In-terminated InP(001), by the passivant", "Si in place of the In on the dangling bonds in a stack of Al₂O₃ on In-terminated InP(001)"], "model": "The clean cell has 262 atoms and is 11.8 × 11.8 Å in the plane. It repeats 19 Å of InP and 13 Å of amorphous Al₂O₃, with no vacuum. The cell is a periodic stack of 19 Å of InP(001), at its own r²SCAN lattice in the plane, and 13 Å of amorphous Al₂O₃, of about 3.2 g/cm³. The channel's two faces have 34 In–O and 2 In–H bonds. The film has just enough oxygen to close every shell. The learned potentials NEP89 and PET-MAD melted the film and cooled it over about 140 ps, with restraints that kept the faces' chosen bonds, the layers and a small dipole, and kept it from crystallising. It was chosen from several such quenches for a clean gap and a weak field in the channel, in r²SCAN, as Al₂O₃ on cation-terminated In₀.₅Ga₀.₅As(001), whose elements were then changed. r²SCAN made and undid 12 defects in it, to let it settle, and relaxed its atoms and its period. A real interface has many local structures, and this is only one model. The disorder of so small a cell leaves a built-in field of about 0.5 V/nm in the film, in HSE06, which shifts its levels with depth.", "method": "Plane-wave PAW DFT in our DFT code, with waves that fade out about a cutoff of 510 eV and end at 561, the one k-point (¼, ¼, ¼) and 0.01 eV of Gaussian smearing. The meta-GGA r²SCAN and the screened hybrid HSE06 each relaxed all the atoms, at a fixed lattice. The learned potential PET-MAD, which knows no charge, relaxed 9 starts of the bare defect and 13 with the passivant, and proposed their forms. Rough neutral single points, and then the relaxed states' orbitals, suggested which charges could be stable with the Fermi level between about -1.6 and 2.9 eV on HSE06's scale below. No charge past ±4 was tried, nor past ±2 in a cell that differs from the clean one only by an O atom or an added H. r²SCAN relaxed the likeliest forms, and any that were built by rule, with the charge +1, 0 or −1 when bare and +2, +1, 0, −1 or −2 with the passivant. HSE06 relaxed the lowest of them, and further starts. Each charge's lowest state was then solved again with a free spin and a search for lower electronic states. A charge counts only if it stays at the defect, and its periodic images are removed by this study's own solution of Komsa and Pasquarello's model for layered dielectrics. The single points are only of the charges that HSE06 holds. So small a cell can't show a shallow level. A layer's band edges are calculated apart, in the same functional on a k-mesh, and lined up by the potential at its inner atoms. They are the bulk material's, and lack a thin layer's confinement, though a monolayer's are those of the lone sheet. A crystal's have r²SCAN's shift from spin–orbit coupling, which nothing else has, and a glass's lie in the tails of its bands. No energy has vibrations or temperature.", "known_errors": "Against 10 measured activation energies of H₂'s reaction with dangling bonds and of the H's loss, with zero-point terms, HSE06 was 0.35 eV off on average (16% of their size). That missed our marks, but beat predicting no change between like cases. The others' mean misses were: HISS 0.36 eV (17%), r²SCAN 0.39 eV (18%). At the Si and Ge of a channel, its barriers counted from H₂ in the gas were on average 0.33 eV too low (21%), and its energies to free an H atom 0.48 eV too high (18%). Some of the measured barriers count from H₂ dissolved in the oxide, which could move that first error by 0.1 eV (6%) either way. Those are all in Si, SiGe, SiC or SiO₂, and no other material's, passivant's or step's energy was checked. r²SCAN's anharmonic X–H stretches were on average 2.6% from 12 measured ones, some of them on free surfaces. That failed our check, as it did no better between like cases than predicting no change. Against 10 measured levels of dangling bonds at Si and SiC under SiO₂, HSE06 was 0.58 eV off on average (28% of the gap). That failed our check, as it did no better between like cases than predicting no change. On Si its +1/0 levels were on average 0.31 eV too low (28%), and its 0/−1 levels 0.13 eV too high (12%). On SiC those of a C adatom over a second-layer C, which may not be the measured centre, were 2.01 eV too high (62%). Against 46 measured levels of main-group defects in bulk crystals, placed in the middle of such stacks' channels, HSE06 gave a value for 43, and was 0.13 eV off on average (7% of the gap). That missed our marks, but beat predicting no change between like cases. Against 24 measured levels of transition metals placed likewise, HSE06 was 0.18 eV off on average (13% of the gap). That passed our check. Against 9 measured levels in insulators, which are less surely assigned, HSE06 gave a value for 7, and was 0.54 eV off on average (8% of the insulator's calculated gap), mostly too low. That missed our marks, but beat predicting no change between like cases. Against 36 measured valence offsets at insulators, HSE06 was 0.73 eV off on average (36% of their size), mostly too low. That missed our marks, but beat predicting no change between like cases. HSE06's isotropic hyperfine couplings were a median of 22% from 9 measured ones. That missed our marks, but beat predicting no change between like cases. This stack's HSE06 barrier for electrons from the valence edge of InP into amorphous Al₂O₃, as a mean over its interfaces, is 0.16 eV (4%) over the median of 2 laboratories' measurements, which span 0.6 eV. A 4×4 k-mesh moved r²SCAN's formation energies of seven defects by up to 0.03 eV (about 1%) in a stack on Si that is 12 Å wide, and a Si vacancy's by 0.18 eV (about 5%) in one of 11 Å. The search for forms had one round unless the method says two, and it can miss a lower one, above all in a glass. After one round, a harder search put some charge over 0.1 eV lower in r²SCAN in 18 of 70 random defects, by 0.55 eV on average (19% of those formation energies) and up to 1.3. After two, a third round did so in 8 of 50 others, by 0.47 eV on average (23% of those formation energies) and up to 1.0. A state with fewer than two unpaired electrons had our DFT code's light search for lower electronic states, and its standard one lowered none of 180 such states. In 139 defects, VASP's r²SCAN levels on the same structures differed by 0.02 eV on average (0.8% of the first layer's HSE06 gap). In 73 cases drawn at random, a wider search from another seed found a passivated form over 0.1 eV lower in r²SCAN for 21, by up to 3.44 eV (74% of its binding energy). In 69 cases, VASP's r²SCAN binding energy on the same structures differed by 0.03 eV on average (0.5%).", "notes": ["At a level outside the gap of InP, one of the two charges would in time give its carrier to those bands. It stays at the defect here, since this thin cell's gap is wider or its own atoms hold it.", "Bare: In HSE06's charge +1 the stack has rebonded well beyond the defect, and an atom over 5 Å away has moved by over 1 Å. Its energy and levels include that rearrangement.", "With the passivant: In HSE06's charge +2 the stack has rebonded well beyond the defect, and an atom over 5 Å away has moved by over 1 Å. Its energy and levels include that rearrangement."], "conventions": "Edges, levels and orbitals count from each functional's own valence edge of InP, where that layer comes nearest to the bare defect. A built-in field makes that edge vary with depth, which moves any energy that changes the charge. A binding energy is what it takes to remove the passivant, and a reaction energy is negative where passivation gives energy off. A solid element has its r²SCAN structure, a dense k-mesh, and no spin unless it's Cr, Mn, Fe, Co or Ni. A hybrid's energy for a metal is a doubtful zero, as the program often warned there of an unstable state, and its search lowered Co and Ni by 0.1 to 0.3 eV an atom. An energy at an edge or at mid-gap has the Fermi level there in InP, and each defect in its lowest held charge. Atoms keep their numbers in the clean stack, added ones follow those, and z runs across the layers. Each near atom is at its periodic image nearest the defect, so a bond may cross the cell's edge. An IAO charge is an atom's charge in our DFT code's intrinsic atomic orbitals.", "band_edges_eV": {"HSE06": {"InP": {"valence": 0.0, "conduction": 1.32}, "amorphous Al₂O₃": {"valence": -1.72, "conduction": 3.72}}, "HISS": {"InP": {"valence": 0.0, "conduction": 1.7}, "amorphous Al₂O₃": {"valence": -2.18, "conduction": 4.32}}, "TASK": {"InP": {"valence": 0.0, "conduction": 1.78}, "amorphous Al₂O₃": {"valence": -1.25, "conduction": 4.87}}, "r²SCAN": {"InP": {"valence": 0.0, "conduction": 1.0}, "amorphous Al₂O₃": {"valence": -1.15, "conduction": 3.22}}, "G₀W₀ from HSE06, in the bulk crystal, on HSE06's scale, with no like correction to the defect's levels": {"known_error": "G₀W₀'s edges aren't shown to be better than the hybrids'. It has no vertex terms or vibrations, its gap of Si is 1.41 eV, or 26% over the 1.12 measured at room temperature, and a start from r²SCAN made seven crystals' gaps 6 to 15% narrower.", "InP": {"valence": -0.57, "conduction": 0.9}}}, "effect on the gap of InP": {"bare, it has a deep level in the gap; with the passivant, it has a deep level in the gap": ["HSE06", "HISS", "TASK", "r²SCAN"]}, "lowest_held_charges_as_the_Fermi_level_rises_through_that_gap": {"bare": {"HSE06": ["+1", "0"], "HISS": ["+1", "0"], "TASK": ["+1", "0", "−1"], "r²SCAN": ["+1", "0"]}, "passivated": {"HSE06": ["+2", "+1", "0"], "TASK": ["+2", "+1", "0", "−1"], "r²SCAN": ["+2", "+1", "0"]}}, "charge_transition_levels_eV": {"bare": {"0/−1": {"HSE06": 1.44, "HISS": 1.72, "TASK": 1.39, "r²SCAN": 1.17}}, "passivated": {"+1/0": {"HSE06": 0.84, "HISS": 1.08, "TASK": 0.9, "r²SCAN": 0.65}, "0/−1, which are never the lowest together in HSE06": {"HSE06": 1.84, "HISS": 2.05, "TASK": 1.68, "r²SCAN": 1.56}, "0/−2": {"HSE06": 1.81, "HISS": 2.05, "TASK": 1.76}, "−1/−2, which are never the lowest together in HSE06": {"HSE06": 1.79, "HISS": 2.05, "TASK": 1.84, "r²SCAN": 1.62}}}, "agreement_of_the_functionals": {"all_give_the_reaction_with_the_elements_one_sign": true}, "bare_at_mid-gap_in_HSE06": [{"charge": "+1", "net_spin_moment_mu_B": 0, "atoms": [{"atom": "In102", "bonds_angstrom": {"O108": 2.072, "P94": 2.462, "P93": 2.551}, "bond_angles_degrees": [110.5, 121.4, 124.2], "iao_charge": 0.74}, {"atom": "P94", "bonds_angstrom": {"In102": 2.462, "In81": 2.561, "In86": 2.586}, "bond_angles_degrees": [90.2, 100.1, 109.5], "iao_charge": -0.36, "iao_charge_in_the_clean_stack": -0.35}, {"atom": "In97", "bonds_angstrom": {"O109": 2.044, "O107": 2.089, "O112": 2.211, "P91": 2.562}, "bond_angles_degrees": [81.3, 96.4, 103.8, 114.3, 116.6, 141.4], "iao_charge": 1.03, "iao_charge_in_the_clean_stack": 0.86}, {"atom": "In99", "bonds_angstrom": {"O105": 2.066, "O111": 2.146, "P89": 2.468, "P96": 2.773}, "bond_angles_degrees": [81.9, 103.3, 106.0, 113.2, 118.3, 134.4], "iao_charge": 0.9, "iao_charge_in_the_clean_stack": 1.0}, {"atom": "O184", "bonds_angstrom": {"Al202": 1.724, "Al143": 1.806, "Al207": 1.85}, "bond_angles_degrees": [88.0, 131.8, 132.0], "iao_charge": -0.91, "iao_charge_in_the_clean_stack": -0.9}, {"atom": "O112", "bonds_angstrom": {"Al180": 1.783, "In100": 2.121, "In97": 2.211}, "bond_angles_degrees": [105.9, 120.6, 126.3], "iao_charge": -0.86, "iao_charge_in_the_clean_stack": -0.88}, {"atom": "Al143", "bonds_angstrom": {"O105": 1.723, "O162": 1.746, "O238": 1.783, "O184": 1.806}, "bond_angles_degrees": [85.5, 94.9, 107.0, 110.3, 118.0, 131.8], "iao_charge": 1.31, "iao_charge_in_the_clean_stack": 1.32}], "new_bonds_angstrom": {"In97–O112": 2.21, "Al143–O184": 1.81}, "broken_bonds_angstrom": {"P94–In97": 3.37, "In99–O184": 3.08, "O112–Al143": 2.78}, "largest_move_of_a_host_atom_angstrom": {"within 5 Å": 0.6, "beyond": 1.04}, "localised_orbitals": [{"eV": 2.22, "spin": "both", "filling": 0.0, "share_on_the_near_atoms": 0.56, "largest_shares": {"In102": 0.24, "P93": 0.05, "In85": 0.04, "In86": 0.04}}], "included_correction_for_periodic_images_eV": 0.06}], "passivated_in_HSE06": [{"charge": "+2", "net_spin_moment_mu_B": 0, "atoms": [{"atom": "Si263", "bonds_angstrom": {"O108": 1.585, "P94": 2.176, "P93": 2.293}, "bond_angles_degrees": [115.0, 121.6, 122.6], "iao_charge": 1.0}, {"atom": "P94", "bonds_angstrom": {"Si263": 2.176, "In81": 2.614, "In86": 2.626}, "bond_angles_degrees": [95.1, 99.4, 117.0], "iao_charge": -0.36, "iao_charge_in_the_clean_stack": -0.35}, {"atom": "In97", "bonds_angstrom": {"O109": 2.032, "O107": 2.086, "O112": 2.177, "P91": 2.561}, "bond_angles_degrees": [81.5, 96.4, 106.2, 116.2, 116.6, 139.3], "iao_charge": 1.05, "iao_charge_in_the_clean_stack": 0.86}, {"atom": "In99", "bonds_angstrom": {"O105": 2.066, "O111": 2.127, "P89": 2.467, "P96": 2.767}, "bond_angles_degrees": [81.8, 103.5, 104.7, 113.6, 117.6, 135.6], "iao_charge": 0.92, "iao_charge_in_the_clean_stack": 1.0}, {"atom": "O184", "bonds_angstrom": {"Al202": 1.727, "Al143": 1.796, "Al207": 1.854}, "bond_angles_degrees": [87.7, 131.5, 131.7], "iao_charge": -0.91, "iao_charge_in_the_clean_stack": -0.9}, {"atom": "In101", "bonds_angstrom": {"O113": 2.147, "O235": 2.266, "P90": 2.591, "P95": 2.648}, "bond_angles_degrees": [72.3, 91.0, 92.3, 99.1, 144.7, 168.9], "iao_charge": 0.91, "iao_charge_in_the_clean_stack": 0.97}, {"atom": "O108", "bonds_angstrom": {"Si263": 1.585, "Al241": 1.952}, "bond_angles_degrees": [149.6], "iao_charge": -0.82}, {"atom": "O112", "bonds_angstrom": {"Al180": 1.781, "In100": 2.126, "In97": 2.177}, "bond_angles_degrees": [106.9, 119.7, 128.2], "iao_charge": -0.86, "iao_charge_in_the_clean_stack": -0.88}], "new_bonds_angstrom": {"P93–Si263": 2.29, "P94–Si263": 2.18, "In97–O112": 2.18, "O108–Si263": 1.58, "Al143–O184": 1.8}, "broken_bonds_angstrom": {"P94–In97": 3.68, "In99–O184": 3.05, "In101–O108": 2.95, "O112–Al143": 2.82}, "largest_move_of_a_host_atom_angstrom": {"within 5 Å": 0.54, "beyond": 1.12}, "localised_orbitals": [{"eV": 1.3, "spin": "both", "filling": 0.0, "share_on_the_near_atoms": 0.63, "largest_shares": {"Si263": 0.25, "P93": 0.06, "P94": 0.05, "In86": 0.05}}], "included_correction_for_periodic_images_eV": 0.23, "near_atoms_angstrom": {"Si263": [-0.21, -0.21, -0.71], "O108": [-0.8, 0.55], "P94": [1.48, -1.18, -1.68], "P93": [-1.28, 1.59, -1.66], "Al241": [-1.26, 2.48], "O182": [-0.29, 0.35, 3.21], "O231": [2.55, -0.29, 2.53], "O167": [-2.54, -0.57, 2.55], "O256": [-2.27, 2.82], "Al147": [1.42, 0.5, 3.69], "In101": [-3.05, -2.74, -0.18], "In86": [0.03, -2.53, -3.39], "O111": [3.59, 1.85, 1.4], "Al130": [-2.16, 0.9, 3.64], "In103": [-2.47, 3.59, -0.41], "In81": [2.87, 0.27, -3.35], "O109": [2.79, -2.93, 1.86], "O107": [4.51, -0.86, 0.38], "P95": [-1.51, -3.96, -1.96], "In99": [3.57, 3.08, -0.34], "P90": [-4.25, -1.43, -2.07], "In97": [4.07, -2.9, 0.28], "P96": [1.65, 4.53, -1.71], "O113": [-4.49, -2.12, 1.28], "Al202": [3.39, 2.73, 2.94], "P89": [4.63, 1.67, -2.06], "O235": [-3.26, -4.42, 1.33], "O184": [2.91, 4.29, 2.38], "P91": [4.36, -4.0, -2.02], "Al180": [-4.86, -3.75, 1.93], "O105": [4.35, 4.96, -0.03], "Al207": [1.94, 5.64, 3.19], "Al143": [3.81, 5.57, 1.49], "O112": [5.69, -4.26], "In100": [5.86, -5.64]}}, {"charge": "+1", "net_spin_moment_mu_B": 1, "atoms": [{"atom": "Si263", "bonds_angstrom": {"O108": 1.653, "P94": 2.309, "P93": 2.412}, "bond_angles_degrees": [107.6, 110.2, 119.7], "iao_charge": 0.76}], "new_bonds_angstrom": {"P93–Si263": 2.41, "P94–Si263": 2.31, "O108–Si263": 1.65}, "largest_move_of_a_host_atom_angstrom": {"within 5 Å": 0.31, "beyond": 0.09}, "hirshfeld_spins": {"Si263": 0.52, "P93": 0.1, "P94": 0.09}, "hyperfine_couplings_MHz": [{"atom": "Si263", "isotope": "Si-29", "isotropic": -726.3, "principal_values": [-835.3, -672.5, -671.0]}, {"atom": "P93", "isotope": "P-31", "isotropic": 175.7, "principal_values": [143.3, 149.0, 234.8]}, {"atom": "In86", "isotope": "In-115", "isotropic": 169.2, "principal_values": [157.0, 160.0, 190.7]}, {"atom": "P94", "isotope": "P-31", "isotropic": 125.0, "principal_values": [91.7, 98.0, 185.3]}], "localised_orbitals": [{"eV": -0.19, "spin": "up", "filling": 1.0, "share_on_the_near_atoms": 0.49, "largest_shares": {"Si263": 0.23, "P93": 0.08, "P94": 0.07, "O108": 0.04}}, {"eV": 1.42, "spin": "down", "filling": 0.0, "share_on_the_near_atoms": 0.63, "largest_shares": {"Si263": 0.26, "P93": 0.08, "P94": 0.07, "In101": 0.05}}], "included_correction_for_periodic_images_eV": 0.06}, {"charge": "0", "net_spin_moment_mu_B": 0, "atoms": [{"atom": "Si263", "bonds_angstrom": {"O108": 1.711, "P94": 2.453}, "bond_angles_degrees": [104.0], "iao_charge": 0.55}], "new_bonds_angstrom": {"P94–Si263": 2.45, "O108–Si263": 1.71}, "largest_move_of_a_host_atom_angstrom": {"within 5 Å": 0.26, "beyond": 0.06}, "localised_orbitals": [{"eV": 0.27, "spin": "both", "filling": 1.0, "share_on_the_near_atoms": 0.73, "largest_shares": {"Si263": 0.36, "P93": 0.12, "P94": 0.12}}], "included_correction_for_periodic_images_eV": 0.0}, {"charge": "−1", "net_spin_moment_mu_B": 1, "atoms": [{"atom": "Si263", "bonds_angstrom": {"O108": 1.627, "P94": 2.457}, "bond_angles_degrees": [99.8]}, {"atom": "In101", "bonds_angstrom": {"O113": 2.232, "P90": 2.703, "P95": 2.841}, "bond_angles_degrees": [84.8, 91.9, 149.6], "iao_charge": 0.66, "iao_charge_in_the_clean_stack": 0.97}, {"atom": "O108", "bonds_angstrom": {"Si263": 1.627, "Al241": 1.815}, "bond_angles_degrees": [132.2], "iao_charge": -0.86}], "new_bonds_angstrom": {"P94–Si263": 2.46, "O108–Si263": 1.63}, "broken_bonds_angstrom": {"In101–O108": 2.94}, "largest_move_of_a_host_atom_angstrom": {"within 5 Å": 0.77, "beyond": 0.21}, "hirshfeld_spins": {"In101": 0.39, "P95": 0.1, "P90": 0.08, "O113": 0.06}, "hyperfine_couplings_MHz": [{"atom": "In101", "isotope": "In-115", "isotropic": 8919.8, "principal_values": [8867.8, 8883.7, 9008.0]}, {"atom": "P95", "isotope": "P-31", "isotropic": 460.9, "principal_values": [429.7, 435.2, 517.7]}, {"atom": "P90", "isotope": "P-31", "isotropic": 267.1, "principal_values": [240.9, 245.1, 315.2]}, {"atom": "O113", "isotope": "O-17", "isotropic": -39.6, "principal_values": [-62.0, -28.5, -28.3]}], "localised_orbitals": [{"eV": 0.54, "spin": "up", "filling": 1.0, "share_on_the_near_atoms": 0.7, "largest_shares": {"Si263": 0.35, "P93": 0.12, "P94": 0.12, "O108": 0.06}}, {"spin": "down", "filling": 1.0, "share_on_the_near_atoms": 0.73, "largest_shares": {"Si263": 0.37, "P93": 0.12, "P94": 0.12, "O108": 0.07}}, {"eV": 1.29, "spin": "up", "filling": 1.0, "share_on_the_near_atoms": 0.45, "largest_shares": {"In101": 0.33, "P95": 0.12, "P90": 0.08, "O108": 0.06}}], "included_correction_for_periodic_images_eV": 0.04}, {"charge": "−2", "net_spin_moment_mu_B": 0, "atoms": [{"atom": "Si263", "bonds_angstrom": {"O108": 1.609, "P94": 2.456}, "bond_angles_degrees": [100.0]}, {"atom": "In99", "bonds_angstrom": {"O105": 2.06, "O111": 2.152, "P89": 2.529, "P96": 2.727}, "bond_angles_degrees": [85.4, 99.3, 104.5, 110.5, 110.9, 144.1], "iao_charge": 0.88, "iao_charge_in_the_clean_stack": 1.0}, {"atom": "O184", "bonds_angstrom": {"Al202": 1.706, "Al207": 1.797, "Al143": 2.104}, "bond_angles_degrees": [86.9, 129.9, 133.0], "iao_charge": -0.91, "iao_charge_in_the_clean_stack": -0.9}, {"atom": "In101", "bonds_angstrom": {"O113": 2.451, "P90": 2.854}, "bond_angles_degrees": [86.4], "iao_charge": 0.42, "iao_charge_in_the_clean_stack": 0.97}, {"atom": "O108", "bonds_angstrom": {"Si263": 1.609, "Al241": 1.81}, "bond_angles_degrees": [146.6], "iao_charge": -0.87}, {"atom": "O235", "bonds_angstrom": {"Al177": 1.75, "Al180": 1.784}, "bond_angles_degrees": [170.6], "iao_charge": -0.93, "iao_charge_in_the_clean_stack": -0.89}], "new_bonds_angstrom": {"In8–O175": 2.48, "P94–Si263": 2.46, "O108–Si263": 1.61, "Al143–O184": 2.1, "Al220–O228": 2.03}, "broken_bonds_angstrom": {"In99–O184": 2.94, "In101–O108": 2.99, "In101–O235": 2.81}, "largest_move_of_a_host_atom_angstrom": {"within 5 Å": 1.08, "beyond": 0.55}, "localised_orbitals": [{"eV": 0.77, "spin": "both", "filling": 1.0, "share_on_the_near_atoms": 0.7, "largest_shares": {"Si263": 0.34, "P94": 0.12, "P93": 0.12, "O108": 0.06}}, {"eV": 1.45, "spin": "both", "filling": 1.0, "share_on_the_near_atoms": 0.47, "largest_shares": {"In101": 0.34, "P95": 0.11, "P90": 0.08, "O113": 0.06}}], "included_correction_for_periodic_images_eV": 0.14}], "higher_forms_with_the_passivant": {"charge −1": {"r²SCAN": [{"eV_higher": 1.09, "net_spin_moment_mu_B": 1, "new_bonds_angstrom": {"P93–Si263": 2.37, "P94–Si263": 2.36}}]}, "charge −2": {"r²SCAN": [{"eV_higher": 1.06, "net_spin_moment_mu_B": 0, "new_bonds_angstrom": {"P93–Si263": 2.43, "P94–Si263": 2.41, "Al143–O184": 1.98}, "broken_bonds_angstrom": {"In99–O184": 3.08}}]}}, "run_times": ["r²SCAN relaxation in our DFT code, 9 runs (261 to 262 atoms): 101 to 369 s each on 16 vCPUs (AMD EPYC).", "search of the defect's forms with the learned potential PET-MAD, 2 runs (261 atoms): 143 to 179 s each on 16 vCPUs (AMD EPYC).", "r²SCAN single point with a search for lower states in our DFT code, 4 runs (261 to 262 atoms): 168 to 604 s each on 16 vCPUs (AMD EPYC).", "r²SCAN rough single points on the proposed forms in our DFT code, 3 runs (261 atoms): 46 to 174 s each on 16 vCPUs (AMD EPYC).", "HSE06 relaxation in our DFT code (262 atoms): 233 s on 32 vCPUs (AMD EPYC).", "HSE06 single point with a search for lower states in our DFT code, 2 runs (261 to 262 atoms): 45 to 54 s each on one H200.", "HSE06 relaxation in our DFT code, 3 runs (261 atoms): 19 to 36 s each on one H200.", "HSE06 relaxation in our DFT code, 7 runs (261 atoms): 19 to 32 s each on one H100.", "HSE06 single point with a search for lower states in our DFT code, 7 runs (261 atoms): 45 to 91 s each on one H100.", "HISS single point with a search for lower states in our DFT code, 3 runs (261 to 262 atoms): 61 to 99 s each on one H200.", "HISS single point with a search for lower states in our DFT code, 6 runs (261 atoms): 61 to 77 s each on one H100.", "TASK single point with a search for lower states in our DFT code, 4 runs (261 to 262 atoms): 163 to 592 s each on 16 vCPUs (AMD EPYC).", "r²SCAN relaxation in our DFT code, 12 runs (261 to 262 atoms): 13 to 28 s each on one H100.", "r²SCAN single point with a search for lower states in our DFT code, 5 runs (261 atoms): 14 to 18 s each on one H100.", "TASK single point with a search for lower states in our DFT code, 5 runs (261 atoms): 14 to 22 s each on one H100."]}